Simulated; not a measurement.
{"formula": "Hf2CrPd9", "space_group": "P4/mmm", "property": "relaxed structure and formation energy", "method": {"name": "r²SCAN", "program": "dft", "known_error": "On magnetic metals in our tests, it missed measured formation enthalpies by 0.08 eV per atom and volumes by 2% on average. Its competing phases and elements may have used any of our builds. Put on one zero, their energies agreed within 0.13 meV per atom in nine of ten, but about one magnetic run in fifty ended in another state."}, "notes": ["A learned potential took the relaxation's first steps, and DFT finished it. No distortion of lower symmetry was looked for, except any that an order of spins or orbitals brings, so the crystal may be unstable against one.", "The values with spin–orbit coupling rest on a further run, with no atom moved and the spins started along c. All the others leave it out.", "The hull is built from a list of measured and predicted phases of these elements, in the same method. Most of those were relaxed by a learned potential and then loosely by DFT, which in a few left the potential's cell as it was.", "In our tests the cohesive energies of 22 transition metals missed by 0.4 eV per atom on average, and a compound carries its elements' errors in proportion.", "The states at the Fermi level are averaged over about 0.1 eV.", "A label such as Pd1 counts that element's sites, in the structure's order.", "Our list of phases has no other structure of this formula, so none was compared.", "r²SCAN puts the magnetic metals Cr, Fe and Co too low in energy beside many of their compounds, so one that has been made can seem unstable, most of all where that element is among its competing phases. In our tests, the formation energies of CoSb, Co₂P, Zr₂Co, HfCo₂, FeGe, FeSi and Cr₃Si lay about 0.1 to 0.2 eV per atom above measured ones, but those of Pt's alloys with Cr or Fe (CrPt₃, FePt, FePt₃ and Fe₃Pt) lay about as far below.", "r²SCAN can give a metal moments that are too large, or that the real one lacks, and can choose the wrong order."], "caution": "Some of these results are doubtful; see the notes after them.", "structure": {"cell": {"a": 3.964, "c": 11.838}, "sites": [["Hf", "2g", 0, 0, 0.3279], ["Cr", "1a", 0, 0, 0], ["Pd", "1c", 0.5, 0.5, 0], ["Pd", "2e", 0, 0.5, 0.5], ["Pd", "2h", 0.5, 0.5, 0.3334], ["Pd", "4i", 0, 0.5, 0.1659]], "relaxed_in": "r²SCAN", "before_relaxation": {"source": "a calculated one from the Alexandria database", "space_group": "P4/mmm", "cell": {"a": 3.986, "c": 11.923}, "sites": [["Hf", "2g", 0, 0, 0.3281], ["Cr", "1a", 0, 0, 0], ["Pd", "1c", 0.5, 0.5, 0], ["Pd", "2e", 0, 0.5, 0.5], ["Pd", "2h", 0.5, 0.5, 0.3327], ["Pd", "4i", 0, 0.5, 0.1648]]}}, "values": {"formation_energy_eV_per_atom": -0.644, "energy_above_hull_meV_per_atom": 0, "cohesive_energy_eV_per_atom": 5.07, "band_gap_eV": 0.0, "states_at_fermi_level_per_eV_per_atom": 0.4, "unenhanced_sommerfeld_coefficient_mJ_per_K2_per_mol_of_atoms": 0.95, "density_g_per_cm3": 12.2, "volume_Å3_per_atom": 15.5, "magnetic_order": "antiferromagnetic", "kind_of_order_is_decided_in_this_method": true, "net_moment_μB_per_formula_unit": 0.0, "formation_energy_with_spin_orbit_eV_per_atom": -0.643, "band_gap_with_spin_orbit_eV": 0.0, "states_at_fermi_level_with_spin_orbit_per_eV_per_atom": 0.41, "dimensions_of_bonding": 3, "is_polar": false, "nearest_neighbours_Å": {"Hf–Pd": 2.76, "Cr–Pd": 2.79, "Pd–Pd": 2.79}, "neighbours": {"Hf": "12 Pd (4 at 2.76, 4 at 2.80 and 4 at 2.84 Å) [cuboctahedron]", "Cr": "12 Pd (8 at 2.79 and 4 at 2.80 Å) [cuboctahedron]", "Pd1": "8 Pd at 2.79 Å and 4 Cr at 2.80 Å [cuboctahedron]", "Pd2": "8 Pd at 2.80 Å and 4 Hf at 2.84 Å [cuboctahedron]", "Pd3": "8 Pd at 2.80 Å and 4 Hf at 2.80 Å [cuboctahedron]", "Pd4": "2 Hf at 2.76 Å, 2 Cr at 2.79 Å and 8 Pd (2 at 2.79 and 6 at 2.80 Å) [cuboctahedron]"}, "shortest_distances_of_other_pairs_Å": {"Hf–Cr": 3.88, "Hf–Hf": 3.96, "Cr–Cr": 3.96}, "lowest_mixture_of_other_formulas": [{"formula": "HfPd3", "space_group": "P6_3/mmc", "share_of_atoms": 0.667, "formation_energy_eV_per_atom": -0.881, "structure_is_from": "the Materials Project"}, {"formula": "CrPd3", "space_group": "Pm-3m", "share_of_atoms": 0.333, "formation_energy_eV_per_atom": -0.161, "structure_is_from": "the Materials Project"}], "energy_above_that_mixture_meV_per_atom": -3}, "notes_on_the_results": {"notes": ["The formation energy is relative to hcp Hf, antiferromagnetic bcc Cr and fcc Pd (ferromagnetic in r²SCAN, unlike the real metal; the moments lower that metal by about 10 meV per Pd atom).", "The relaxed crystal is itself among the listed phases, one from Alexandria.", "A non-collinear magnetic order, of which none was calculated, is likely to be lower.", "In its magnetic order, a distortion shifts atoms by up to 0.01 Å, which is averaged out in the structure that is given."]}, "run_times": {"relaxation_and_ground_state": ["The learned potential PET-OMat, first guess at the structure, which DFT may not use (12 atoms): 16 s on 4 vCPUs (Intel Xeon).", "r²SCAN single point, 11 runs (spin-polarised): from 14 s (12 atoms, 50 k-points) to 2.9 min (48 atoms, 64 k-points, light settings) on 4 vCPUs, summing to 18 min.", "r²SCAN single point, 2 runs (256 k-points, spin-polarised): 3 s (12 atoms, light settings) and 10 s (48 atoms) on one H100 GPU.", "r²SCAN relaxation, 4 runs (spin-polarised): from 34 s (12 atoms, 196 k-points, 5 steps) to 3.8 min (12 atoms, 486 k-points, 4 steps) on 4 vCPUs, summing to 7.8 min.", "r²SCAN relaxation, 2 runs (48 atoms, spin-polarised, 4 steps): 7 s (60 k-points) and 15 s (256 k-points) on one H100 GPU.", "r²SCAN single point with band energies (48 atoms, 256 k-points, bands at 87 k-points, spin-polarised): 14 s on one H100 GPU.", "r²SCAN single point with density of states (48 atoms, 24 k-points, 192-point k-mesh for the density of states, spin-polarised): 7 s on one H100 GPU.", "r²SCAN+SOC single point with density of states (48 atoms, 24 k-points, 192-point k-mesh for the density of states): 12 min on 16 vCPUs (Intel Xeon).", "Together these used 5.0 vCPU-hours and 55 s of an H100."]}}